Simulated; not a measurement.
{"formula": "MgGa6Al5", "space_group": "C2/m", "property": "electric field gradients and quadrupole couplings", "method": {"name": "r²SCAN", "program": "dft", "known_error": "In our tests on 74 crystals, 83 quadrupole couplings of various elements lay typically 10% from the measured ones, and within 25% four times in five, though small ones can be far off."}, "notes": ["The gradients are for atoms at rest. Vzz is the tensor's principal value of largest size. A coupling is the size of eQVzz/h, for the isotope's tabulated quadrupole moment Q (Stone, IAEA, INDC(NDS)-0833, 2021). A site's number counts its element's sites in the structure's order."], "caution": "Some of these results are doubtful; see the notes after them.", "values": {"sites": {"Mg": {"Vzz_1e21_V_per_m2": 0.32, "asymmetry": 0.41, "isotope": "25Mg", "quadrupole_coupling_size_MHz": 1.55, "highest_NQR_line_MHz": 0.452}, "Ga1": {"Vzz_1e21_V_per_m2": -3.6, "asymmetry": 0.13, "isotope": "69Ga", "quadrupole_coupling_size_MHz": 14.9, "highest_NQR_line_MHz": 7.46}, "Ga2": {"Vzz_1e21_V_per_m2": -3.35, "asymmetry": 0.18, "isotope": "69Ga", "quadrupole_coupling_size_MHz": 13.8, "highest_NQR_line_MHz": 6.96}, "Al1": {"Vzz_1e21_V_per_m2": 0.7, "asymmetry": 0.34, "Vzz_axis": "at 36° to its shortest bond (to Ga)", "isotope": "27Al", "quadrupole_coupling_size_MHz": 2.5, "highest_NQR_line_MHz": 0.733}, "Al2": {"Vzz_1e21_V_per_m2": 0.69, "asymmetry": 0.73, "Vzz_axis": "at 90° to its shortest bond (to Al)", "isotope": "27Al", "quadrupole_coupling_size_MHz": 2.43, "highest_NQR_line_MHz": 0.672}, "Al3": {"Vzz_1e21_V_per_m2": 0.71, "asymmetry": 0.6, "Vzz_axis": "at 34° to its shortest bond (to Ga)", "isotope": "27Al", "quadrupole_coupling_size_MHz": 2.52, "highest_NQR_line_MHz": 0.713}}}, "structure": {"cell": {"a": 9.382, "b": 8.722, "c": 5.038, "beta": 99.82}, "sites": [["Mg", "2a", 0, 0, 0], ["Ga", "4i", 0.2498, 0, 0.745], ["Ga", "8j", 0.2506, 0.1683, 0.2519], ["Al", "2d", 0, 0.5, 0.5], ["Al", "4g", 0, 0.3381, 0], ["Al", "4h", 0, 0.1718, 0.5]], "relaxed_in": "r²SCAN", "starting_structure": "a calculated one from the Alexandria database"}, "ground_state": {"method": "r²SCAN", "program": "dft", "energy_above_hull_meV_per_atom": 105, "magnetic_order": "none"}, "notes_on_the_results": {"notes": ["At Al1, a coarser mesh of k-points changes the gradient by 12%.", "At Al2, a coarser mesh of k-points changes the gradient by 11%.", "At Al3, a coarser mesh of k-points changes the gradient by 8%.", "By Löwdin's projections, Al1's p orbital along the axis of Vzz holds 0.60 electrons, and the two across it 0.64 each on average; Al2's p orbital along the axis of Vzz holds 0.61 electrons, and the two across it 0.68 each on average; Al3's p orbital along the axis of Vzz holds 0.61 electrons, and the two across it 0.72 each on average. These counts move charge from anions to cations, so they compare only between sites with like neighbours, and to about 0.03 electron. In our tests an imbalance of under 0.2 electron followed the gradient poorly.", "At Mg, Ga1 and Ga2, a coarser mesh of k-points may change the gradient by up to a quarter, or by 0.04 × 10²¹ V/m² where it is small."]}, "run_times": {"this_property": ["r²SCAN single point with electric field gradients, 2 runs (12 atoms): 10 s (500 k-points) and 19 s (1,008 k-points) on 16 vCPUs (AMD EPYC).", "r²SCAN single point (12 atoms, 500 k-points): 15 s on 16 vCPUs (AMD EPYC).", "Together these used 12 vCPU-minutes."]}}